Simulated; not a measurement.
{"formula": "Rb2KIrCl6", "space_group": "P-3m1", "property": "relaxed structure and formation energy", "method": {"name": "r²SCAN+rVV10", "program": "dft"}, "notes": ["A learned potential took the relaxation's first steps, and DFT finished it. No distortion of lower symmetry was looked for, except any that an order of spins or orbitals brings, so the crystal may be unstable against one.", "The values with spin–orbit coupling rest on a further run, with no atom moved. All the others leave it out.", "The hull is built from a list of measured and predicted phases of these elements, in the same method. Most of those were relaxed by a learned potential and then loosely by DFT, which in a few left the potential's cell as it was.", "In our tests the cohesive energies of 22 transition metals missed by 0.4 eV per atom on average, and a compound carries its elements' errors in proportion.", "The formation energy is relative to bcc Rb, bcc K, fcc Ir and Cl₂ molecules.", "Our list of phases has no other structure of this formula, so none was compared.", "In our tests on compounds of Rh, Ir, Pd, Pt or Au with oxygen or a halogen, the gap in r²SCAN+rVV10 was typically 30 to 50% narrower than HSE06's, which may itself be too wide.", "With spin–orbit coupling a gap in r²SCAN+rVV10 is usually too narrow, so it needn't be nearer the real one than the gap without."], "values": {"formation_energy_eV_per_atom": -1.699, "energy_above_hull_meV_per_atom": 27, "cohesive_energy_eV_per_atom": 3.5, "band_gap_eV": 2.4, "gap_is_direct": true, "least_direct_gap_eV": 2.4, "density_g_per_cm3": 3.25, "volume_Å3_per_atom": 31.46, "magnetic_order": "none", "formation_energy_with_spin_orbit_eV_per_atom": -1.704, "band_gap_with_spin_orbit_eV": 2.19, "least_direct_gap_with_spin_orbit_eV": 2.19, "dimensions_of_bonding": 3, "is_polar": false, "nearest_neighbours_Å": {"Ir–Cl": 2.37, "K–Cl": 3.04, "Rb–Cl": 3.28}, "neighbours": {"Rb": "9 Cl (3 at 3.28 and 6 at 3.50 Å)", "K": "6 Cl at 3.04 Å", "Ir": "6 Cl at 2.37 Å [IrCl₆ octahedron]", "Cl": "1 Ir at 2.37 Å, 1 K at 3.04 Å and 3 Rb (1 at 3.28 and 2 at 3.50 Å)"}, "shortest_distances_of_other_pairs_Å": {"K–Ir": 3.72}, "lowest_mixture_of_other_formulas": [{"formula": "Rb3IrCl6", "space_group": "P2_1/c", "share_of_atoms": 0.667, "formation_energy_eV_per_atom": -1.73, "structure_is_by_analogy": true}, {"formula": "K3IrCl6", "space_group": "P2_1/c", "share_of_atoms": 0.333, "formation_energy_eV_per_atom": -1.717, "structure_is_from": "the Materials Project"}], "energy_above_that_mixture_meV_per_atom": 27}, "structure": {"cell": {"a": 6.985, "c": 7.445}, "sites": [["Rb", "2d", "1/3", "2/3", 0.346], ["K", "1a", 0, 0, 0], ["Ir", "1b", 0, 0, 0.5], ["Cl", "6i", 0.1595, 0.8405, 0.6843]], "relaxed_in": "r²SCAN+rVV10", "before_relaxation": {"source": "a calculated one, made by putting other elements into a structure from the Materials Project or the Crystallography Open Database and relaxing it with the learned potential PET-OMat", "space_group": "P-3m1", "cell": {"a": 7.271, "c": 7.662}, "sites": [["Rb", "2d", "1/3", "2/3", 0.3633], ["K", "1a", 0, 0, 0], ["Ir", "1b", 0, 0, 0.5], ["Cl", "6i", 0.1538, 0.8462, 0.681]]}}, "notes_on_the_results": {"notes": ["No moments survive from a start with parallel spins.", "The band gap is direct, at L."], "on_the_method": {"known_error": "On compounds with a large volume per atom in our tests, it missed measured formation enthalpies by 0.06 eV per atom and volumes by 1.7% on average. Its competing phases and elements may have used any of our builds. Put on one zero, their energies agreed within 0.13 meV per atom in nine of ten, but about one magnetic run in fifty ended in another state."}}, "run_times": {"relaxation_and_ground_state": ["The learned potential PET-MAD, first guess at the structure, which DFT may not use (10 atoms): 10 s on 4 vCPUs (Intel Xeon).", "r²SCAN+rVV10 single point, 3 runs (10 atoms): from 4 s (18 k-points) to 7 s (135 k-points) on 4 vCPUs (AMD EPYC), summing to 18 s.", "r²SCAN+rVV10 relaxation (10 atoms, 36 k-points, 6 steps): 9 s on 4 vCPUs (AMD EPYC).", "r²SCAN+rVV10 single point with band energies, 3 runs (10 atoms, 36 k-points): from 5 s (bands at 11 k-points) to 17 s (bands at 41 k-points) on 4 vCPUs, summing to 28 s.", "r²SCAN+rVV10+SOC single point with band energies, 2 runs (10 atoms, 18 k-points): 6 s (bands at 10 k-points) and 6 s (with a search for the band edges over many further k-points) on 16 vCPUs (AMD EPYC).", "Together these used 7.5 vCPU-minutes."]}}